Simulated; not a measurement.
{"formula": "Rb6BaBr8", "space_group": "Fm-3m", "property": "effective masses", "method": {"name": "r²SCAN+rVV10 without spin–orbit coupling or phonons, as the bare bands' conductivity masses, averaged over each edge's carriers at 300 K", "program": "The DFT code and BoltzTraP2 26.3.1", "known_error": "We have no test on bands as narrow as its holes', whose masses depend strongly on the functional, and whose real carriers often hop as small polarons, while in our tests the electrons' masses of 12 semiconductors were 8% off HSE06's."}, "notes": ["The distance to the next band is the least at one k-point, among the states within 0.1 eV of the edge.", "Spin–orbit coupling splits a degenerate valence top, and in our tests on nine cubic crystals made the holes' density-of-states mass 1.8 times lighter.", "The remaining notes are on the crystal's structure and ground state.", "The gap of a halide in r²SCAN+rVV10 is typically 25 to 35% too narrow, by our tests."], "structure": {"cell": {"a": 13.718}, "sites": [["Rb", "24d", 0, 0.25, 0.25], ["Ba", "4a", 0, 0, 0], ["Br", "8c", 0.25, 0.25, 0.25], ["Br", "24e", 0.233, 0, 0]], "relaxed_in": "r²SCAN+rVV10", "starting_structure": "a calculated one from the Alexandria database"}, "values": {"electron_mass_mₑ": 0.4, "electron_density_of_states_mass_mₑ": 0.4, "effective_density_of_conduction_states_at_300_K_per_cm3": 6.3e+18, "conduction_bottom_at": "Γ", "distance_to_the_next_conduction_band_eV": 0.71, "hole_mass_mₑ": 9.2, "hole_density_of_states_mass_mₑ": 12, "effective_density_of_valence_states_at_300_K_per_cm3": 9.8e+20, "valence_top_at": "Γ", "distance_to_the_next_valence_band_eV": 0.0}, "ground_state": {"method": "r²SCAN+rVV10", "program": "dft", "energy_above_hull_meV_per_atom": 37, "magnetic_order": "none"}, "notes_on_the_results": {"notes": ["Three bands meet at the valence top, to within 5 meV."]}, "run_times": {"this_property": ["r²SCAN+rVV10 single point with band energies (15 atoms, 16 k-points, bands at 10 k-points): 20 s on 4 vCPUs (AMD EPYC).", "r²SCAN+rVV10 single point with band energies, 4 runs (15 atoms, 16 k-points): from 7 s (bands at 24 k-points) to 28 s (bands at 320 k-points) on 16 vCPUs (AMD EPYC), summing to 75 s.", "BoltzTraP2, band interpolation and Boltzmann transport (15 atoms, 19 bands, 65 irreducible k-points): 5 s on 4 vCPUs (Intel Xeon).", "Together these used 22 vCPU-minutes."]}}